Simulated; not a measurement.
{"formula": "RbNpMoO6", "space_group": "C2/m", "property": "magnetic ground state among collinear orders", "method": {"name": "r²SCAN", "program": "dft", "known_error": "On compounds of Ce, Yb and the actinides in our tests, it told rightly whether a magnet has a net moment or is an antiferromagnet in 29 of 41, and gave moments to 30 of 43 that have no magnetic order."}, "notes": ["The moments are spins alone, and a site's is that within a sphere whose radius is about 0.4 of its atom's shortest bond.", "A label such as Np2 counts that element's sites, in the structure's order.", "The values with spin–orbit coupling rest on a further run, with no atom moved and the spins started along c. All the others leave it out. A small change in an actinide's spin doesn't show that the coupling matters little.", "The polarisation is averaged over about 0.1 eV.", "A partly filled 5f shell has several states in r²SCAN, and a calculation can end in one that is up to 0.1 eV per atom above the lowest, with another gap and another ranking of the magnetic orders. An order of the 5f electrons can distort a crystal far more here than it really does: in our tests it strained a cubic one by 3.5%.", "The moments on neptunium are the spins alone, without the orbital moment, which opposes the spin and is usually as large or larger. The real moments on neptunium, and their order, may be quite different, or they may vanish.", "Without a U, r²SCAN can turn an insulating oxide or halide with moments into a metal.", "r²SCAN can give a metal moments that are too large, or that the real one lacks, and can choose the wrong order."], "caution": "Some of these results are doubtful; see the notes after them.", "structure": {"cell": {"a": 13.109, "b": 7.398, "c": 7.798, "beta": 126.15}, "sites": [["Rb", "4i", 0.4082, 0, 0.6486], ["Np", "2a", 0, 0, 0], ["Np", "2c", 0, 0, 0.5], ["Mo", "4e", 0.25, 0.25, 0], ["O", "4i", 0.0793, 0, 0.3538], ["O", "4i", 0.2926, 0, 0.0325], ["O", "8j", 0.1232, 0.2157, 0.7065], ["O", "8j", 0.1276, 0.2005, 0.0592]], "relaxed_in": "r²SCAN", "starting_structure": "a calculated one from the Alexandria database"}, "values": {"magnetic_order": "ferromagnetic", "kind_of_order_is_decided_in_this_method": false, "net_moment_μB_per_formula_unit": 2.0, "magnetisation_T": 0.15, "site_moments_μB": {"Np2": 1.26, "Np1": 1.85, "Mo": 0.18, "O1": -0.07, "O3": -0.04, "O4": -0.05}, "spin_polarisation_at_fermi_level_percent": 79, "with_spin_orbit": {"sizes_of_spin_moments_μB": {"Np": {"from": 1.11, "to": 1.69}, "Mo": 0.14}, "net_spin_moment_μB_per_formula_unit": 1.78}, "without_it_on_the_same_k_points": {"sizes_of_spin_moments_μB": {"Np": {"from": 1.24, "to": 1.85}, "Mo": 0.15}, "net_spin_moment_μB_per_formula_unit": 1.94}, "list_of_orders_from_another_structure_or_filling": [{"order": "parallel spins with another filling of the orbitals", "energy_meV_per_magnetic_atom": -19.1}, {"order": "parallel spins", "energy_meV_per_magnetic_atom": 0}, {"order": "spins opposed in all of the Np–Np pairs at 3.88 Å and none at 6.44 Å", "energy_meV_per_magnetic_atom": 3.6}, {"order": "spins opposed in none of the Np–Np pairs at 3.88 Å and all at 6.44 Å", "energy_meV_per_magnetic_atom": 10.4}]}, "ground_state": {"method": "r²SCAN", "program": "dft", "energy_above_hull_meV_per_atom": 100}, "notes_on_the_results": {"notes": ["By their coarse meshes of k-points, the list's energies can be several meV off.", "The runs in the list of orders had another structure, spin state or filling of the orbitals than the ground state, so their energies don't measure the coupling of its spins.", "The crystal's relaxation moved far from the starting structure.", "The crystal's relaxation began in space group Imma with 18 atoms in the primitive cell, and didn't keep that symmetry.", "The magnetic order is undecided, since an order that lay near or below parallel spins in rougher runs has no final run on this structure. The values are for the lowest that has one. The pairs that O bridges at over 140° are Mo–O–Mo at 3.70 Å (152°).", "This is the lowest state found from 12 collinear starts. The list's distances and energies, per Np, are from rougher runs with fewer k-points, on the structure to which parallel spins first relaxed. With the two compared states relaxed and with the full k-points, the best other state (spins opposed in all of the pairs at 3.88 Å and all at 6.44 Å) lies 17.1 meV per Np higher. The list leaves out further states, from +14.6 up.", "Parallel spins gain 93 meV per Np by a distortion that changes the crystal's symmetry, to which an opposed order led. Much of that gain may come from another filling of the f orbitals, and not from the atoms' moves.", "Another order, which lay 3.6 meV per Np above parallel spins in the rougher runs, has no final run on this state's structure. So their lead may be smaller.", "The minority spin has a gap of 1.90 eV, with the Fermi level within 0.05 eV of its upper edge. r²SCAN puts the filled 5f levels of neptunium too high and the empty ones too low, which can close a gap, and then makes its magnetic order and spin polarisation unreliable.", "Spin–orbit coupling takes the ground state's density of states at the Fermi level from 0.13 to 0.15 per eV per atom."]}}